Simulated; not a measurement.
{"material": "Ag(001) on PbF₂(111) (fluorite structure)", "family": "metal films on oxides and halides", "design": {"metal": "Ag(001)", "substrate": "PbF2(111)"}, "interface": "Ag(001) on PbF₂(111) (fluorite structure)", "metal_structure": "fcc", "model": "A clean film on a clean face, at 0 K. It is strained to a common cell with at least six of its atoms to a layer, and never to a smaller one or a multiple of that, even where the two lattices match, so it usually meets the face at many different sites. The work of adhesion is the work to part them, or twice the metal's surface energy if that is less. The contact angle follows from it by the Young–Dupré equation.", "method": "r²SCAN+rVV10 with PAW at 450 eV, in the DFT code. The learned potential PET-MAD searched for the face's reconstruction and the film's placing, and DFT relaxed the lowest that it found, with the ceramic's lower half held and the film's outer layers rigid. There is no dipole correction. Each material's crystal and surface energy, and an insulator's band edges, were calculated once beforehand, and aren't among this design's timed runs.", "check_against_measurements": {"summary": "The work of adhesion was compared with published wetting, mostly read at second hand (Harding 1970, Ogino 1973, Li 1992, Gladkikh 2015, and others). Nearly all is of liquid drops, whose works were divided by 0.78, the median ratio of the liquids' measured tensions to the calculated surface energies. On 46 pairs, changes were 0.73 J/m² off, against 0.84 for predicting none, but changes of substrate alone were no better than predicting none, and Fe, Co and Ni on silica came out about 1 J/m² too low. So the least change is supported only for a change of metal. A single contact angle, fitted to all pairs, does better, at 0.60. Pairs that reacted in the laboratory were left out, though some are allowed here, such as Ti on MgO. The angle was not scored, and the height and the barrier are unchecked. Three pairs that were found later, on Y₂O₃ and BaTiO₃, were missed by 0.4 to 0.6 J/m², and leave those figures nearly as they are. Only 16 of the listed crystals were compared, so the rest are unchecked, as are films of Sb, Bi and compounds.", "properties": {"work of adhesion": {"bar": "missed, with an error in a change of 0.73 J/m² where at most 0.45 was allowed, and 73% of signs right where 80% were needed", "least_change_taken_as_resolved": "0.8 J/m²"}}, "failed": {"a work of adhesion's change between two substrates": "an error in a change of 0.68 J/m², against a bar of 0.45 and 0.60 for predicting no change"}}, "warnings": ["There is no spin–orbit coupling, which weakens the bonds of metallic bismuth, and lowers the conduction edge of a compound of lead or bismuth."], "work_of_adhesion_J_per_m2": 0.59, "work_to_part_J_per_m2": 0.59, "work_to_part_before_sides_relax_J_per_m2": 0.6, "work_to_part_by_PET_MAD_J_per_m2": 0.3, "given_back_as_sides_relax_J_per_m2": {"film": 0.0, "ceramic": 0.01}, "contact_angle_degrees": 123, "metal_surface_energy_J_per_m2": 1.29, "ceramic_surface_energy_mean_of_both_faces_J_per_m2": 0.38, "first_layer_above_highest_ceramic_atom_angstrom": 2.38, "first_layer_to_nearest_ceramic_atom": {"Ag–F": {"least_angstrom": 2.45, "mean_angstrom": 2.9, "film_atoms": 15, "film_atoms_near_the_least": 8, "near_means_within_angstrom": 0.35}, "Ag–Pb": {"least_angstrom": 3.16, "mean_angstrom": 3.48, "film_atoms": 15, "film_atoms_near_the_least": 8, "near_means_within_angstrom": 0.35}}, "in_the_top_angstrom_of_a_cell_of_the_bare_face": "1 F and 1 Pb", "area_angstrom2": 120.2, "film_principal_strains": [0.0014, -0.0364], "angle_as_laid_between_film_shortest_in_plane_bond_and_face_shortest_repeat_degrees": 0.0, "k_mesh": [3, 2, 1], "electron_barrier_with_HSE06_edges_eV": 2.03, "ceramic_HSE06_gap_on_its_mesh_eV": 5.75, "barrier_range_over_the_middle_atoms_eV": 0.17, "barrier_definition": "The bulk's HSE06 conduction edge, lined up on the electrostatic potential at the slab's middle atoms, less the slab's r²SCAN+rVV10 Fermi level. The range is the span of those atoms' line-ups. That span is between single sites of a thin, relaxed slab, and isn't the mean's error. In 173 test designs the innermost atoms alone moved the mean by at most about 0.25 eV.", "bulk_HSE06_and_r2SCAN_edges_seconds_on_16_CPUs": 18, "crystals": ["PbF₂ is indexed in Fm-3m, with a = 5.891 Å, as DFT relaxed it. It started from the Crystallography Open Database's entry 9014557, which PET-MAD relaxed first."], "structure_relaxed_by_PET_MAD": {"cell_angstrom": [[8.331, 0.0, 0.0], [0.0, 14.429, 0.0], [0.0, 0.0, 27.923]], "elements": ["F", "F", "F", "F", "F", "F", "F", "F", "Pb", "Pb", "Pb", "Pb", "Pb", "Pb", "Pb", "Pb", "F", "F", "F", "F", "F", "F", "F", "F", "F", "F", "F", "F", "F", "F", "F", "F", "Pb", "Pb", "Pb", "Pb", "Pb", "Pb", "Pb", "Pb", "F", "F", "F", "F", "F", "F", "F", "F", "F", "F", "F", "F", "F", "F", "F", "F", "Pb", "Pb", "Pb", "Pb", "Pb", "Pb", "Pb", "Pb", "F", "F", "F", "F", "F", "F", "F", "F", "Ag", "Ag", "Ag", "Ag", "Ag", "Ag", "Ag", "Ag", "Ag", "Ag", "Ag", "Ag", "Ag", "Ag", "Ag", "Ag", "Ag", "Ag", "Ag", "Ag", "Ag", "Ag", "Ag", "Ag", "Ag", "Ag", "Ag", "Ag", "Ag", "Ag", "Ag", "Ag", "Ag", "Ag", "Ag", "Ag", "Ag", "Ag", "Ag", "Ag", "Ag", "Ag", "Ag", "Ag", "Ag", "Ag", "Ag", "Ag", "Ag", "Ag", "Ag", "Ag", "Ag", "Ag", "Ag", "Ag", "Ag", "Ag", "Ag", "Ag"], "positions_angstrom": [[4.164, 9.618, 5.5], [6.246, 13.226, 5.5], [4.164, 2.404, 5.5], [6.246, 6.011, 5.5], [8.329, 9.618, 5.5], [2.081, 13.226, 5.5], [8.329, 2.404, 5.5], [2.081, 6.011, 5.5], [2.078, 8.414, 6.155], [4.161, 12.021, 6.155], [2.078, 1.2, 6.155], [4.161, 4.807, 6.155], [6.244, 8.414, 6.155], [8.326, 12.021, 6.155], [6.244, 1.2, 6.155], [8.326, 4.807, 6.155], [8.33, 7.213, 7.05], [2.082, 10.821, 7.05], [8.33, 14.428, 7.05], [2.082, 3.606, 7.05], [4.164, 7.213, 7.05], [6.247, 10.821, 7.05], [4.164, 14.428, 7.05], [6.247, 3.606, 7.05], [2.081, 8.416, 8.611], [4.163, 12.023, 8.611], [2.081, 1.201, 8.611], [4.163, 4.808, 8.611], [6.246, 8.416, 8.611], [8.329, 12.023, 8.611], [6.246, 1.201, 8.611], [8.329, 4.808, 8.611], [0.0, 7.215, 9.525], [2.083, 10.822, 9.525], [0.0, 0.0, 9.525], [2.083, 3.607, 9.525], [4.165, 7.215, 9.525], [6.248, 10.822, 9.525], [4.165, 0.0, 9.525], [6.248, 3.607, 9.525], [4.165, 9.619, 10.461], [6.247, 13.224, 10.463], [4.166, 2.4, 10.466], [6.241, 6.015, 10.447], [8.332, 9.623, 10.462], [2.084, 13.223, 10.464], [8.331, 2.403, 10.442], [2.09, 6.015, 10.449], [8.329, 7.181, 12.068], [2.113, 10.814, 12.099], [8.333, 14.438, 12.091], [2.074, 3.619, 12.081], [4.162, 7.233, 12.095], [6.216, 10.812, 12.096], [4.162, 14.437, 12.109], [6.253, 3.616, 12.08], [4.161, 9.612, 12.957], [6.252, 13.222, 12.966], [4.164, 2.39, 12.959], [6.246, 6.009, 12.929], [8.327, 9.62, 12.939], [2.072, 13.224, 12.967], [8.327, 2.414, 12.942], [2.073, 6.006, 12.932], [2.06, 8.387, 13.708], [4.169, 12.031, 13.773], [2.055, 1.235, 13.709], [4.164, 4.821, 13.647], [6.271, 8.387, 13.711], [8.327, 11.997, 13.618], [6.276, 1.234, 13.707], [8.324, 4.824, 13.805], [9.753, 19.437, 16.151], [9.756, 16.541, 16.126], [9.743, 13.67, 16.197], [9.751, 10.802, 16.172], [9.755, 22.341, 16.122], [6.98, 19.44, 16.14], [6.963, 16.542, 16.129], [6.977, 13.67, 16.192], [6.977, 10.805, 16.171], [6.971, 22.345, 16.121], [12.531, 19.45, 16.118], [12.526, 16.56, 16.223], [12.526, 13.686, 16.159], [12.529, 10.801, 16.145], [12.528, 22.344, 16.18], [11.14, 20.886, 18.236], [11.136, 18.014, 18.247], [11.137, 15.117, 18.267], [11.145, 12.23, 18.26], [11.141, 9.349, 18.246], [8.365, 20.896, 18.223], [8.364, 17.99, 18.226], [8.362, 15.13, 18.255], [8.364, 12.226, 18.274], [8.365, 9.329, 18.24], [5.592, 20.884, 18.233], [5.594, 18.018, 18.244], [5.588, 15.117, 18.267], [5.584, 12.231, 18.259], [5.589, 9.35, 18.245], [9.753, 19.446, 20.386], [9.753, 16.56, 20.386], [9.753, 13.675, 20.386], [9.753, 10.789, 20.386], [9.753, 22.332, 20.386], [6.976, 19.446, 20.386], [6.976, 16.56, 20.386], [6.976, 13.675, 20.386], [6.976, 10.789, 20.386], [6.976, 22.332, 20.386], [12.53, 19.446, 20.386], [12.53, 16.56, 20.386], [12.53, 13.675, 20.386], [12.53, 10.789, 20.386], [12.53, 22.332, 20.386], [11.142, 20.889, 22.423], [11.142, 18.003, 22.423], [11.142, 15.118, 22.423], [11.142, 12.232, 22.423], [11.142, 9.346, 22.423], [8.365, 20.889, 22.423], [8.365, 18.003, 22.423], [8.365, 15.118, 22.423], [8.365, 12.232, 22.423], [8.365, 9.346, 22.423], [5.588, 20.889, 22.423], [5.588, 18.003, 22.423], [5.588, 15.118, 22.423], [5.588, 12.232, 22.423], [5.588, 9.346, 22.423]]}, "structure_relaxed_by_DFT": {"cell_angstrom": [[8.331, 0.0, 0.0], [0.0, 14.429, 0.0], [0.0, 0.0, 27.923]], "elements": ["F", "F", "F", "F", "F", "F", "F", "F", "Pb", "Pb", "Pb", "Pb", "Pb", "Pb", "Pb", "Pb", "F", "F", "F", "F", "F", "F", "F", "F", "F", "F", "F", "F", "F", "F", "F", "F", "Pb", "Pb", "Pb", "Pb", "Pb", "Pb", "Pb", "Pb", "F", "F", "F", "F", "F", "F", "F", "F", "F", "F", "F", "F", "F", "F", "F", "F", "Pb", "Pb", "Pb", "Pb", "Pb", "Pb", "Pb", "Pb", "F", "F", "F", "F", "F", "F", "F", "F", "Ag", "Ag", "Ag", "Ag", "Ag", "Ag", "Ag", "Ag", "Ag", "Ag", "Ag", "Ag", "Ag", "Ag", "Ag", "Ag", "Ag", "Ag", "Ag", "Ag", "Ag", "Ag", "Ag", "Ag", "Ag", "Ag", "Ag", "Ag", "Ag", "Ag", "Ag", "Ag", "Ag", "Ag", "Ag", "Ag", "Ag", "Ag", "Ag", "Ag", "Ag", "Ag", "Ag", "Ag", "Ag", "Ag", "Ag", "Ag", "Ag", "Ag", "Ag", "Ag", "Ag", "Ag", "Ag", "Ag", "Ag", "Ag", "Ag", "Ag"], "positions_angstrom": [[4.164, 9.618, 5.5], [6.246, 13.226, 5.5], [4.164, 2.404, 5.5], [6.246, 6.011, 5.5], [8.329, 9.618, 5.5], [2.081, 13.226, 5.5], [8.329, 2.404, 5.5], [2.081, 6.011, 5.5], [2.078, 8.414, 6.155], [4.161, 12.021, 6.155], [2.078, 1.2, 6.155], [4.161, 4.807, 6.155], [6.244, 8.414, 6.155], [8.326, 12.021, 6.155], [6.244, 1.2, 6.155], [8.326, 4.807, 6.155], [8.33, 7.213, 7.05], [2.082, 10.821, 7.05], [8.33, 14.428, 7.05], [2.082, 3.606, 7.05], [4.164, 7.213, 7.05], [6.247, 10.821, 7.05], [4.164, 14.428, 7.05], [6.247, 3.606, 7.05], [2.081, 8.416, 8.611], [4.163, 12.023, 8.611], [2.081, 1.201, 8.611], [4.163, 4.808, 8.611], [6.246, 8.416, 8.611], [8.329, 12.023, 8.611], [6.246, 1.201, 8.611], [8.329, 4.808, 8.611], [0.0, 7.215, 9.525], [2.083, 10.822, 9.525], [0.0, 0.0, 9.525], [2.083, 3.607, 9.525], [4.165, 7.215, 9.525], [6.248, 10.822, 9.525], [4.165, 0.0, 9.525], [6.248, 3.607, 9.525], [4.163, 9.617, 10.412], [6.246, 13.222, 10.418], [4.164, 2.401, 10.418], [6.245, 6.015, 10.41], [8.33, 9.623, 10.419], [2.082, 13.222, 10.418], [8.329, 2.407, 10.4], [2.082, 6.016, 10.41], [8.329, 7.189, 12.033], [2.109, 10.804, 12.06], [8.332, 14.447, 12.048], [2.08, 3.624, 12.038], [4.166, 7.227, 12.05], [6.221, 10.8, 12.058], [4.163, 14.447, 12.062], [6.25, 3.624, 12.039], [4.166, 9.623, 12.942], [6.253, 13.236, 12.95], [4.165, 2.393, 12.942], [6.254, 6.012, 12.917], [8.33, 9.634, 12.927], [2.076, 13.234, 12.951], [8.33, 2.414, 12.919], [2.076, 6.011, 12.917], [2.06, 8.395, 13.622], [4.166, 12.033, 13.635], [2.064, 1.235, 13.595], [4.164, 4.827, 13.567], [6.27, 8.393, 13.63], [8.328, 12.008, 13.498], [6.265, 1.231, 13.589], [8.332, 4.82, 13.664], [9.754, 19.436, 16.042], [9.754, 16.542, 16.023], [9.752, 13.658, 16.075], [9.75, 10.794, 16.056], [9.753, 22.333, 16.012], [6.97, 19.435, 16.039], [6.971, 16.541, 16.025], [6.976, 13.659, 16.074], [6.98, 10.795, 16.054], [6.974, 22.334, 16.013], [12.527, 19.447, 16.006], [12.528, 16.558, 16.087], [12.53, 13.685, 16.048], [12.53, 10.787, 16.043], [12.529, 22.339, 16.066], [11.138, 20.882, 18.094], [11.135, 18.007, 18.103], [11.14, 15.113, 18.122], [11.143, 12.227, 18.117], [11.141, 9.346, 18.109], [8.363, 20.897, 18.088], [8.362, 17.989, 18.095], [8.363, 15.121, 18.11], [8.365, 12.224, 18.132], [8.364, 9.33, 18.096], [5.589, 20.882, 18.093], [5.588, 18.008, 18.103], [5.586, 15.113, 18.122], [5.586, 12.228, 18.116], [5.588, 9.347, 18.109], [9.752, 19.443, 20.198], [9.752, 16.557, 20.198], [9.752, 13.672, 20.198], [9.752, 10.786, 20.198], [9.752, 22.329, 20.198], [6.975, 19.443, 20.198], [6.975, 16.557, 20.198], [6.975, 13.672, 20.198], [6.975, 10.786, 20.198], [6.975, 22.329, 20.198], [12.529, 19.443, 20.198], [12.529, 16.557, 20.198], [12.529, 13.672, 20.198], [12.529, 10.786, 20.198], [12.529, 22.329, 20.198], [11.141, 20.886, 22.235], [11.141, 18.0, 22.235], [11.141, 15.114, 22.235], [11.141, 12.229, 22.235], [11.141, 9.343, 22.235], [8.364, 20.886, 22.235], [8.364, 18.0, 22.235], [8.364, 15.114, 22.235], [8.364, 12.229, 22.235], [8.364, 9.343, 22.235], [5.587, 20.886, 22.235], [5.587, 18.0, 22.235], [5.587, 15.114, 22.235], [5.587, 12.229, 22.235], [5.587, 9.343, 22.235]]}, "run_times": ["search of a film's placings with PET-MAD (132 atoms): 56 s on 16 vCPUs (Intel Xeon).", "r²SCAN+rVV10 relaxation of a slab, 5 runs (60 to 132 atoms): 39 to 613 s each on 16 vCPUs (AMD EPYC, Intel Xeon).", "r²SCAN+rVV10 levels of a slab (132 atoms): 130 s on 16 vCPUs (AMD EPYC)."]}